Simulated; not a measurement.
{"formula": "KTlMoCl6", "space_group": "P-31c", "property": "magnetic ground state among collinear orders", "method": {"name": "r²SCAN+U+rVV10 (U = 2.7 eV on Mo)", "program": "dft", "known_error": "On oxides and halides with a U in our tests, it told rightly whether a magnet has a net moment or is an antiferromagnet in 158 of 184, missed measured ordered moments by 0.3 μB on average, and gave an order to 10 of 11 that really have none. Its competing phases and elements may have used any of our builds. Put on one zero, their energies agreed within 0.13 meV per atom in nine of ten, but about one magnetic run in fifty ended in another state."}, "notes": ["The moments are spins alone, and a site's is that within a sphere whose radius is about 0.4 of its atom's shortest bond. That holds only a third to three quarters of a 4d or 5d ion's spin.", "The values with spin–orbit coupling rest on a further run, with no atom moved and the spins started along c. All the others leave it out."], "caution": "Some of these results are doubtful; see the notes after them.", "structure": {"cell": {"a": 7.46, "c": 11.398}, "sites": [["K", "2c", "1/3", "2/3", 0.25], ["Tl", "2b", 0, 0, 0], ["Mo", "2d", "2/3", "1/3", 0.25], ["Cl", "12i", 0.0696, 0.4049, 0.6283]], "relaxed_in": "r²SCAN+U+rVV10 (U = 2.7 eV on Mo)", "starting_structure": "a calculated one from the Alexandria database"}, "values": {"magnetic_order": "antiferromagnetic", "kind_of_order_is_decided_in_this_method": false, "net_moment_μB_per_formula_unit": 0.0, "site_moments_μB": {"Mo": [1.45, -1.45]}, "with_spin_orbit": {"sizes_of_spin_moments_μB": {"Mo": 1.45}}, "without_it_on_the_same_k_points": {"sizes_of_spin_moments_μB": {"Mo": 1.45}}, "list_of_orders": [{"order": "the ground state's order (spins opposed in all of the Mo–Mo pairs at 7.14 Å and none at 7.46 Å)", "energy_meV_per_magnetic_atom": -0.2}, {"order": "spins opposed in 1/3 of the Mo–Mo pairs at 7.14 Å and 2/3 at 7.46 Å", "energy_meV_per_magnetic_atom": -0.1}, {"order": "spins opposed in half of the Mo–Mo pairs at 7.14 Å and none at 7.46 Å", "energy_meV_per_magnetic_atom": -0.1}, {"order": "parallel spins", "energy_meV_per_magnetic_atom": 0}]}, "ground_state": {"method": "r²SCAN+U+rVV10", "program": "dft", "energy_above_hull_meV_per_atom": 87}, "notes_on_the_results": {"notes": ["By their coarse meshes of k-points, the list's energies can be several meV off.", "The magnetic order is undecided, since the lowest states are too close to rank with confidence. One of them has a net moment of 2.0 μB per formula unit, and the values are for another. Spins are opposed in all of the Mo–Mo pairs at 7.14 Å and in none at 7.46 Å. The spins form alternating (001) layers, 5.7 Å apart. With its spins parallel, the net moment is 2.00 μB per formula unit, which counts the spin outside the spheres too. The spins lie 7.1 Å or more apart and hardly couple, so they would be paramagnetic at all but the lowest temperatures.", "This is the lowest state found from seven collinear starts. The list's distances and energies, per Mo, are from rougher runs with fewer k-points, on the structure relaxed from parallel spins. With the full k-points, and relaxed only where that promised a gain, this state lies 0.1 meV per Mo below parallel spins. Relaxing this order promised next to no gain, so its structure is the one to which the parallel start relaxed. The gap depends on the order: in r²SCAN+U+rVV10 and on the same k-points, another state, with a net moment of 2.0 μB per formula unit, has a gap that is 0.28 eV narrower. The list leaves out further states, from +0.1 up.", "The electrons with a U may settle in several states, and this is the lowest that a search found in this cell.", "The gap in r²SCAN+U+rVV10 may be too narrow, but a U on Mo or W can also open a gap in a crystal that is really a metal."]}}